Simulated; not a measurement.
{"formula": "SrYAgSe2S", "space_group": "Cmcm", "property": "infrared spectrum", "method": {"name": "r²SCAN, from the harmonic vibrations at Γ and the Born charges", "program": "dft", "known_error": "In our tests of r²SCAN on 200 measured infrared and Raman lines of 41 crystals, half of the frequencies were within 1.6% and nine in ten within 7%, soft ones worst, but no intensity was compared with a measurement."}, "notes": ["By symmetry, the optical modes are 5Ag + 4B1g + B2g + 5B3g, seen in Raman spectra alone; 6B1u + 6B2u + 4B3u, seen in infrared spectra alone; and 2Au, seen in neither.", "Only a few kinds of bond are examined in naming a mode's motion, so it may also stretch others.", "The lines are at their harmonic, transverse frequencies. Stability away from Γ wasn't calculated. Intensities are areas, averaged over directions and for a mole of the formula as it's written. A relative one has the largest as 100, and is null where symmetry forbids the line. Brackets give the direction of the field that is absorbed. Only the main shares of the kinetic energy are given.", "The remaining notes are on the crystal's structure and ground state.", "r²SCAN puts Cu's and Ag's filled d levels too high, so such a compound's gap is typically 0.6 to 1.1 eV too narrow, and can close."], "caution": "Some of these results are doubtful; see the notes after them.", "structure": {"cell": {"a": 4.161, "b": 13.646, "c": 10.41}, "sites": [["Ag", "4c", 0, 0.4753, 0.25], ["Sr", "4c", 0, 0.7426, 0.25], ["Y", "4a", 0, 0, 0], ["Se", "8f", 0, 0.3572, 0.0538], ["S", "4c", 0, 0.0826, 0.25]], "relaxed_in": "r²SCAN", "starting_structure": "a calculated one from the Open Quantum Materials Database"}, "values": {"infrared_active_lines": 16, "strongest_line_cm-1": 137, "its_intensity_km_per_mol": 414, "total_intensity_km_per_mol": 1731, "highest_polar_longitudinal_frequency_cm-1": 279, "lines": [{"frequency_cm-1": 55, "symmetry": "B1u (∥ c)", "relative_intensity": 0, "raman_active": false, "kinetic_energy": "Se 34%, Sr 30%, Y 23%"}, {"frequency_cm-1": 56, "symmetry": "B1g", "relative_intensity": null, "raman_active": true, "kinetic_energy": "Ag 73%, Sr 19%"}, {"frequency_cm-1": 60, "symmetry": "Ag", "relative_intensity": null, "raman_active": true, "kinetic_energy": "Ag 61%, Sr 18%"}, {"frequency_cm-1": 61, "symmetry": "Au", "relative_intensity": null, "raman_active": false, "kinetic_energy": "Se 70%, Y 30%"}, {"frequency_cm-1": 66, "symmetry": "B3u (∥ a)", "relative_intensity": 2, "raman_active": false, "kinetic_energy": "Ag 63%, Se 29%"}, {"frequency_cm-1": 75, "symmetry": "B3g", "relative_intensity": null, "raman_active": true, "kinetic_energy": "Ag 70%, Se 30%"}, {"frequency_cm-1": 82, "symmetry": "B3g", "relative_intensity": null, "raman_active": true, "kinetic_energy": "Sr 90%"}, {"frequency_cm-1": 83, "symmetry": "B1u (∥ c)", "relative_intensity": 26, "raman_active": false, "kinetic_energy": "Sr 50%, Se 38%"}, {"frequency_cm-1": 83, "symmetry": "B1g", "relative_intensity": null, "raman_active": true, "kinetic_energy": "Sr 70%, Ag 17%"}, {"frequency_cm-1": 84, "symmetry": "B2u (∥ b)", "relative_intensity": 0, "raman_active": false, "kinetic_energy": "Ag 51%, Se 32%, Y 16%"}, {"frequency_cm-1": 91, "symmetry": "B3u (∥ a)", "relative_intensity": 5, "raman_active": false, "kinetic_energy": "Sr 78%"}, {"frequency_cm-1": 102, "symmetry": "B1u (∥ c)", "relative_intensity": 7, "raman_active": false, "kinetic_energy": "Y 52%, Ag 35%"}, {"frequency_cm-1": 105, "symmetry": "Ag", "relative_intensity": null, "raman_active": true, "kinetic_energy": "Sr 77%"}, {"frequency_cm-1": 111, "symmetry": "B2u (∥ b)", "relative_intensity": 47, "raman_active": false, "kinetic_energy": "Sr 67%, Se 26%"}, {"frequency_cm-1": 115, "symmetry": "B2g", "relative_intensity": null, "raman_active": true, "kinetic_energy": "Se 100%"}, {"frequency_cm-1": 121, "symmetry": "B1g", "relative_intensity": null, "raman_active": true, "kinetic_energy": "Se 87%"}, {"frequency_cm-1": 131, "symmetry": "B3g", "relative_intensity": null, "raman_active": true, "kinetic_energy": "Se 82%"}, {"frequency_cm-1": 133, "symmetry": "Au", "relative_intensity": null, "raman_active": false, "kinetic_energy": "Y 70%, Se 30%"}, {"frequency_cm-1": 137, "symmetry": "B3u (∥ a)", "relative_intensity": 100, "raman_active": false, "kinetic_energy": "Y 62%, Se 33%"}, {"frequency_cm-1": 139, "symmetry": "B2u (∥ b)", "relative_intensity": 2, "raman_active": false, "kinetic_energy": "Y 61%, Se 25%"}, {"frequency_cm-1": 147, "symmetry": "Ag", "relative_intensity": null, "raman_active": true, "kinetic_energy": "Se 94%"}, {"frequency_cm-1": 148, "symmetry": "B1u (∥ c)", "relative_intensity": 84, "raman_active": false, "kinetic_energy": "Se 39%, Y 38%, Ag 15%", "motion": "stretches Ag–Se"}, {"frequency_cm-1": 179, "symmetry": "B1u (∥ c)", "relative_intensity": 8, "raman_active": false, "kinetic_energy": "Y 48%, Se 28%, S 19%"}, {"frequency_cm-1": 181, "symmetry": "Ag", "relative_intensity": null, "raman_active": true, "kinetic_energy": "Se 74%, Ag 22%", "motion": "stretches Ag–Se"}, {"frequency_cm-1": 186, "symmetry": "B3g", "relative_intensity": null, "raman_active": true, "kinetic_energy": "Se 76%, Ag 23%", "motion": "stretches Ag–Se"}, {"frequency_cm-1": 191, "symmetry": "B2u (∥ b)", "relative_intensity": 16, "raman_active": false, "kinetic_energy": "Se 42%, Y 41%"}, {"frequency_cm-1": 193, "symmetry": "B2u (∥ b)", "relative_intensity": 5, "raman_active": false, "kinetic_energy": "Y 53%, Se 42%"}, {"frequency_cm-1": 203, "symmetry": "B1u (∥ c)", "relative_intensity": 35, "raman_active": false, "kinetic_energy": "S 56%, Se 24%"}, {"frequency_cm-1": 239, "symmetry": "B3g", "relative_intensity": null, "raman_active": true, "kinetic_energy": "S 95%"}, {"frequency_cm-1": 240, "symmetry": "B2u (∥ b)", "relative_intensity": 39, "raman_active": false, "kinetic_energy": "S 90%", "motion": "stretches Ag–S"}, {"frequency_cm-1": 242, "symmetry": "Ag", "relative_intensity": null, "raman_active": true, "kinetic_energy": "S 89%", "motion": "stretches Ag–S"}, {"frequency_cm-1": 251, "symmetry": "B1g", "relative_intensity": null, "raman_active": true, "kinetic_energy": "S 92%", "motion": "stretches Ag–S"}, {"frequency_cm-1": 252, "symmetry": "B3u (∥ a)", "relative_intensity": 43, "raman_active": false, "kinetic_energy": "S 91%", "motion": "stretches Ag–S"}]}, "ground_state": {"method": "r²SCAN", "program": "dft", "energy_above_hull_meV_per_atom": 19, "magnetic_order": "none"}, "notes_on_the_results": {"notes": ["The second strongest line, at 148 cm⁻¹, is 84% as strong as the strongest, so a small error could make them change places.", "The Born charges, as means over directions and each element's atoms, are 0.56 for Ag, 2.84 for Sr, 3.72 for Y, −2.33 for Se and −2.45 for S. A line's dipole needn't follow from the mean Born charges, since their principal values run from 2.58 to 4.45 for Y and from −3.01 to −2.06 for S."]}, "run_times": {"this_property": ["r²SCAN DFPT Γ-point phonons, permittivity and Born charges with their ground state (12 atoms, 81 k-points, further k-points of its own for the field's response): 84 s on 16 vCPUs (AMD EPYC)."]}}